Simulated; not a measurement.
{"formula": "Al3BC3", "space_group": "P6_3cm", "property": "self-trapping of a carrier as a small polaron", "of": {"carrier": "electron"}, "method": {"name": "r²SCAN supercell at one k-point, searched from several distortions in PBEsol, with the carrier's self-interaction avoided by taking its energy from an orbital of the distorted, neutral cell and its forces from a run with a twentieth of it, and corrected for the cell's size", "program": "VASP 6.6.1, with our DFT code for the permittivities, and pydefect 0.10.1 for the correction", "known_error": "In 34 cases in oxides and halides, of which only three were free holes, it agreed with measurement on whether a carrier traps itself."}, "notes": ["Only a few of the crystal's bonds and sites were distorted, so a trap elsewhere isn't ruled out.", "The remaining notes are on the crystal's structure and ground state.", "The gap in r²SCAN is typically 20 to 30% too narrow, by our tests."], "structure": {"cell": {"a": 5.901, "c": 15.854}, "sites": [["Al", "2a", 0, 0, 0], ["Al", "4b", "1/3", "2/3", 0.0288], ["Al", "6c", 0.3201, 0, 0.1442], ["Al", "6c", 0.3474, 0, 0.8894], ["B", "2a", 0, 0, 0.2767], ["B", "4b", "1/3", "2/3", 0.2608], ["C", "2a", 0, 0, 0.186], ["C", "2a", 0, 0, 0.3665], ["C", "4b", "1/3", "2/3", 0.1702], ["C", "4b", "1/3", "2/3", 0.3512], ["C", "6c", 0.3331, 0, 0.0169]], "relaxed_in": "r²SCAN", "starting_structure": "a calculated one from the Alexandria database"}, "values": {"trapping_energy_eV": 0.0}, "ground_state": {"method": "r²SCAN", "program": "our DFT code", "energy_above_hull_meV_per_atom": 0, "magnetic_order": "none"}, "notes_on_the_results": {"notes": ["The supercell has 126 atoms, and its images lie 10.2 Å apart. In that cell, at one mean-value k-point, away from Γ, VASP relaxed five starting distortions with PBEsol, in which none bound the electron, and then the likeliest of them with r²SCAN. In r²SCAN, at that k-point, the undistorted cell's lowest empty orbital is 42% on B, 36% on C and 22% on Al, counting only what lies within spheres about the atoms, which would miss much of it if it is s-like.", "No self-trapped electron was found. Held on and around one B (one with 2 C neighbours), it costs 0.22 eV more than a free electron at the conduction-band bottom, and is on the verge of spreading out. So the trapping energy is given as 0. A large polaron, wider than the cell, isn't ruled out.", "A starting distortion around a single atom was calculated for B and Al, and for no other element. A lower state may have been missed, since the starting structures covered two of the four sites of Al."]}, "run_times": {"this_property": ["Our DFT code, r²SCAN single point (42 atoms, 32 k-points): 20 s on 4 vCPUs (Intel Xeon).", "Our DFT code, r²SCAN DFPT Γ-point phonons, permittivity and Born charges with their ground state (42 atoms, 50 k-points, further k-points of its own for the field's response): 4.0 min on 16 vCPUs (Intel Xeon).", "pydefect, finite-size charge corrections: 20 s on 4 vCPUs (AMD EPYC)."]}}